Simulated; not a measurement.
{"formula": "EuScGe2O7", "space_group": "C2", "property": "Mössbauer parameters", "of": {"nucleus": "151Eu"}, "method": {"name": "r²SCAN", "program": "dft", "known_error": "In our tests its isomer shifts missed 26 measured ones by 1.3 mm/s on average, of a range of 14."}, "notes": ["The parameters are for atoms at rest. Velocities are for the γ ray of 21.54 keV. The coupling is eQVzz, for the ground level's tabulated quadrupole moment Q of +903 mb (Stone, IAEA, INDC(NDS)-0833, 2021).", "The isomer shift is against EuF₃, from the density at the nucleus by a straight line that is fitted to the measured shifts of 26 sites. It spreads the shifts of Eu(II) about half as widely again as they are measured. For Eu(III) it has held only in oxides and a fluoride. Beside Cl and Br, r²SCAN left that ion partly divalent, and its shift 4 mm/s too low. We haven't compared this nucleus's calculated couplings with measured ones.", "Spin–orbit coupling is left out, which can move the gradients at and beside Eu. In our tests it moved some heavy elements' by next to nothing, and Bi's in Bi₂Se₃ by over half.", "The gradients are those of the magnetic state, whose order, uneven filling of the orbitals or slight distortion can give a site a gradient or an asymmetry that the structure's symmetry forbids.", "The line was fitted to shifts from −13.6 to +0.8 mm/s, so one outside that range may be further off.", "The remaining notes are on the crystal's structure and ground state.", "r²SCAN puts Eu's filled 4f levels too high, which narrows the gap of a compound of divalent Eu or closes it, and its volume can be 5% too small. It also binds trivalent Eu too weakly, by about 0.6 eV for each Eu atom beyond its usual error, in our test against measurement.", "Beside the open 4f shell of trivalent Ce, Eu or Yb, the gap in r²SCAN usually opens at the 4f levels, and was 4 to 8 times too narrow in our tests on five oxides.", "r²SCAN can choose the wrong magnetic order, or give one to a crystal that really has none."], "caution": "The crystal's structure or ground state is in some doubt; see the notes after the results.", "structure": {"cell": {"a": 6.917, "b": 8.91, "c": 4.858, "beta": 101.21}, "sites": [["Eu", "2a", 0, 0, 0], ["Sc", "2a", 0, 0.6069, 0], ["Ge", "4c", 0.2245, 0.2898, 0.4151], ["O", "2b", 0, 0.2263, 0.5], ["O", "4c", 0.1066, 0.7961, 0.2686], ["O", "4c", 0.2069, 0.456, 0.2216], ["O", "4c", 0.2342, 0.6377, 0.7939]], "relaxed_in": "r²SCAN", "starting_structure": "a calculated one from the Alexandria database"}, "values": {"sites": {"Eu": {"isomer_shift_mm_per_s": 1.7, "quadrupole_coupling_mm_per_s": null}}}, "ground_state": {"method": "r²SCAN", "program": "dft", "energy_above_hull_meV_per_atom": 13, "magnetic_order": "ferromagnetic", "kind_of_order_is_decided_in_this_method": false}, "notes_on_the_results": {"notes": ["At Eu the calculation gives a quadrupole coupling eQVzz of +23.28 mm/s, from Vzz = +18.5 at 64° to its shortest bond (to O) and η = 0.87, with Vzz in 10²¹ V/m².", "No quadrupole coupling is given as a value, since the f shell isn't half full, and this calculation can't be relied on for which of its orbitals are filled.", "No hyperfine field is given, since in our tests at Eu and Gd its contact part was 3 to 8 times the whole measured field.", "The remaining notes are on the crystal's structure and ground state.", "Its Eu has a moment of about 6 μB, which marks it as trivalent, or nearly so. The real trivalent ion has no moment in its ground state, since its orbital moment, which is left out here, cancels its spin. r²SCAN also puts its one empty majority-spin 4f level at or just above the Fermi level, which closes any real gap or makes it far too narrow.", "The magnetic order is undecided, since the lowest states are too close to rank with confidence.", "The gap depends on the order: in r²SCAN and on the same k-points, another state, with opposed spins and no net moment, has a gap that is 0.07 eV wider."]}, "run_times": {"this_property": ["r²SCAN single point with electric field gradients (11 atoms, 288 k-points, spin-polarised): 59 s on 16 vCPUs (Intel Xeon)."]}}